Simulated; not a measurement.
{"formula": "BeTe", "space_group": "F-43m", "property": "barrier to an ion's migration", "of": {"ion": "Be", "charge": 2, "mechanism": "interstitial", "path": "the easiest"}, "method": {"name": "r²SCAN in a supercell, on paths from nudged elastic bands in the learned potential PET-MAD", "program": "The DFT code, with UPET 0.3.1 and ASE 3.30 for the paths", "known_error": "For insulators' own interstitials we have compared only four barriers with measurements, and plain r²SCAN was 0.2 to 0.4 eV too low for F in three fluorites, and 0.06 for Ag in AgBr."}, "notes": ["The barrier is the least energy, above the lowest form of one isolated interstitial, at which the hops that were found join into an endless path. The energy to make the interstitial, its binding to other defects, and zero-point motion are left out.", "The potential's own values, the hops' lengths and the size corrections come from structures that the learned potential PET-MAD relaxed and DFT didn't. The potential was trained on r²SCAN, and has no notion of charge.", "Each energy has its own size correction, for the strain between the defect and its periodic copies, which the potential finds in a cell of 324 atoms.", "Fixed settings of the search for hops, unless a run says otherwise: BFGS relaxes the defect's forms to 0.015 eV/Å or for 150 steps, whichever comes first. A band starts with 5 to 9 images between its ends, and has springs of 1 eV/Å² and the improved tangent. FIRE moves it to 0.3 eV/Å or for 25 steps, and then, with its top image climbing and looser limits for the others, to 0.04 eV/Å or for 80 steps. A band that passes a resting place is split there. A top image that hasn't settled is then moved on its own, by BFGS. A hop is given up if its ends relax to other places, if over 0.12 eV/Å is left on its top image, or if an atom jumps over 2.2 Å between images. In a larger cell BFGS relaxes each form and saddle to 0.01 eV/Å or for 110 steps, with a saddle kept from moving along its band. Any band still running 120 minutes into the search is stopped, and so is any relaxation at 180 minutes.", "Fixed settings of DFT's correction of a hop: it takes up to 10 quasi-Newton steps, which start from the potential's force constants and move no atom over 0.2 Å. They end once the next is predicted to change the energy by under 0.02 eV, or 0.06 after the last that is allowed, and that change is added. A saddle whose first forces reach 0.15 eV/Å (rms) is also tested by a step off it, if any step is left.", "The values leave out spin–orbit coupling.", "The remaining notes are on the crystal's structure and ground state.", "The gap in r²SCAN is typically 20 to 30% too narrow, by our tests.", "With spin–orbit coupling a gap in r²SCAN is usually too narrow, so it needn't be nearer the real one than the gap without."], "structure": {"cell": {"a": 5.658}, "sites": [["Be", "4a", 0, 0, 0], ["Te", "4c", 0.25, 0.25, 0.25]], "relaxed_in": "r²SCAN", "starting_structure": "a calculated one from the Materials Project"}, "values": {"barrier_eV": 0.23, "path_crosses_the_crystal": "in all three directions", "hops_calculated_in_DFT": [{"between": "form A and form B", "length_Å": 1.52, "direction": "along ⟨111⟩", "saddle_above_the_lowest_form_eV": 0.23}, {"between": "form B and form B", "length_Å": 1.5, "direction": "along ⟨110⟩", "saddle_above_the_lowest_form_eV": 0.23}], "energy_above_the_lowest_form_eV": {"form A": 0.0, "form B": 0.23}, "neighbours_of_the_moving_ion": {"at_the_limiting_saddle": "6 Te at 2.68 to 2.97 Å and 4 Be at 2.46 to 2.60 Å", "nearest_other_atom_there": "Be at 4.58 Å", "nearest_Te_there_had_they_not_moved": "2.69 to 2.97 Å"}, "size_correction_in_the_barrier_eV": 0.04, "by_the_learned_potential_alone": {"barrier_eV": 0.24, "energies_along_the_limiting_hop_without_size_correction_eV": [0.13, 0.16, 0.19, 0.19, 0.18, 0.14, 0.13], "limiting_hop_bows_by_Å": 0.2}}, "ground_state": {"method": "r²SCAN", "program": "dft", "energy_above_hull_meV_per_atom": 0, "magnetic_order": "none"}, "notes_on_the_results": {"notes": ["The supercell has 54 atoms and repeats every 12.0 Å, with the crystal's lattice held. The interstitial is made by adding Be²⁺, against a uniform background charge, so no polaron goes with it.", "As the potential relaxes it, without DFT, the interstitial can rest in several forms. Form A is at (0.00, 0.00, 0.50), with 4 Te at 2.45 Å and 6 Be at 2.89 to 2.92 Å. Form B, which is 0.22 eV higher, is at (0.34, 0.34, 0.66), with 3 Te at 2.45 Å and 3 Be at 2.41 Å. Form C, which is 0.28 eV higher, is at (0.20, 0.30, 0.70), with 3 Te at 2.54 Å and 1 Be at 2.19 Å.", "For the lowest interstitial and the other saddle, DFT's energy is that of a structure which the potential relaxed and DFT didn't, since DFT's forces on it were already small.", "On the potential's interstitial and saddle, r²SCAN found forces of 0.08 eV/Å (rms). Relaxing the saddle in r²SCAN moved atoms by up to 0.18 Å. That took 1 step for the saddle.", "In the supercell the potential has 0.19 eV for the saddle that limits its own easiest path, and on the same structures, with no atom moved, a second potential, PET-OMat, has −0.39 eV.", "The search follows a limited number of forms and hops, and can miss a lower path. Of 5 candidate hops, all were followed to a saddle, and 1 of those proved to be several hops in a row."]}, "run_times": {"this_property": ["The learned potential PET-MAD, relaxations and nudged elastic bands for an interstitial's hops (55 atoms, at least 5 paths, minima and saddles relaxed again with 325 atoms): 2.8 min on 16 vCPUs (Intel Xeon).", "The learned potential PET-MAD, finite-difference Hessian to precondition DFT's steps, 4 runs (55 atoms): 33 to 36 s each on 4 vCPUs (Intel Xeon), summing to 2.3 min.", "r²SCAN single point, 6 runs (55 atoms, 1 k-point, charged cell): 10 to 11 s each on 4 vCPUs (AMD EPYC), summing to 63 s.", "Together these used 59 vCPU-minutes."]}}